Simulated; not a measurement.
{"formula": "NaAg(CN)2", "space_group": "C2/c", "property": "lattice thermal conductivity", "of": {"temperature_K": 600}, "method": {"name": "the phonons' Boltzmann equation with three-phonon, four-phonon and isotope scattering, and wave-like tunnelling between branches, on forces from r²SCAN", "program": "The DFT code, phono3py 4.13 and FourPhonon 1.3, with our own scripts for the force constants", "known_error": "In our tests near 300 K, some in PBEsol, crystals that were too anharmonic for this method or had imaginary modes came out at 0.3 to 4 times the measured value."}, "notes": ["Wavevectors q are in the reciprocal axes of the conventional cell.", "The remaining notes are on the crystal's structure and ground state.", "The gap in r²SCAN is typically 20 to 30% too narrow, by our tests."], "caution": "Some of these results are doubtful; see the notes after them.", "values": {"conductivity_W_per_m_K": null}, "structure": {"cell": {"a": 6.307, "b": 3.614, "c": 18.073, "beta": 86.91}, "sites": [["Na", "4e", 0, 0.642, 0.25], ["Ag", "4c", 0.25, 0.25, 0], ["C", "8f", 0.2031, 0.1758, 0.1113], ["N", "8f", 0.1781, 0.1378, 0.175]], "relaxed_in": "r²SCAN", "starting_structure": "a measured one from the Crystallography Open Database"}, "ground_state": {"method": "r²SCAN", "program": "dft", "energy_above_hull_meV_per_atom": 230, "magnetic_order": "none"}, "notes_on_the_results": {"notes": ["The conductivity isn't settled, since at 600 K the calculated widths of its phonons are on average 80.8% of their frequencies, counting none as over 100%, and we trust this perturbation theory only up to 8%. Without four-phonon scattering, whose calculated rates are unsure once they are so high, the mean width would be 8.0%. The fitted force constants give no imaginary phonon.", "The mesh of phonons is too coarse for it. The solution itself came to 3.73 W/(m K), as a mean over directions. That and the figures below may be far off, and count as no values. In our tests, crystals that were too anharmonic mostly came out at 0.4 to 0.9 times their measured conductivities, but CuI at 4 times. The force constants were fitted to the forces in 118 randomly displaced supercells, with Born charges found by perturbation theory with r²SCAN.", "By direction, the solution came to 0.19 W/(m K) along a, 0.26 along b and 10.6 along c, and its principal values are 0.12, 0.26 and 10.8. The lowest lies 5° from a.", "The heat capacity is 2.13 MJ/(m³ K). In displacements as large as classical thermal motion's, the cubic forces are 30% of the harmonic ones. The strongest bonds set that figure, which says little of a loosely held atom. Over all the modes, most of which carry little heat, the phonons' widths are on average 80.8% of their frequencies, and would be 8.0% without four-phonon scattering. Four-phonon collisions make 68% of the scattering of those that carry the heat.", "Half of the heat is carried by phonons below 23 cm⁻¹, and nine tenths below 170, in a spectrum that reaches 2219 and whose widest gap runs from 425 to 2201. Half is carried by free paths of over 0.71 nm, in modes that hold 0.21% of the heat capacity. Half is carried by phonons that are faster than 3.7 km/s, and half by those that live longer than 0.38 ps. These medians follow whichever modes still carry the heat, so more scattering can raise them. Those figures are of the mean over directions. In the worst one, half of the heat is carried by modes that hold 3.0% of the heat capacity, and the carriers' velocities have a median component that way of 1.4 km/s, and their lifetimes a median of 0.06 ps. In the best, those are 0.01%, 4.9 km/s and 3.2 ps.", "By frequency, in steps of 20 cm⁻¹ from zero, the shares of the heat are 50, 3, 9, 9, 3, 4, 7, 5, 3 and 4%, with 4% above 200. By branch, counted from the lowest at each wavevector, the first 6 carry 48, 2, 0, 0, 10 and 8%, and the other 30 together 32%.", "These are the 8 modes with the largest shares of the heat on this mesh of 810 wavevectors, each with its number of equivalent wavevectors, its frequency, speed and lifetime, and their joint share: branch 1 at q = (1/9, 0, 0), ×2, 3 cm⁻¹, 6.6 km/s, 8.4 ps, 34.7%; branch 1 at q = (1/9, 1/15, 0), ×4, 5 cm⁻¹, 3.9 km/s, 3.1 ps, 8.0%; branch 1 at q = (2/9, 0, 0), ×2, 11 cm⁻¹, 4.7 km/s, 1.7 ps, 2.7%; branch 1 at q = (2/9, 1/15, 0), ×4, 12 cm⁻¹, 3.8 km/s, 0.47 ps, 0.9%; branch 2 at q = (0, 0, 1/3), ×2, 7 cm⁻¹, 1.3 km/s, 2.7 ps, 0.5%; branch 1 at q = (1/9, 2/15, 0), ×4, 10 cm⁻¹, 2.1 km/s, 0.80 ps, 0.5%; branch 1 at q = (0, 1/15, 0), ×2, 2 cm⁻¹, 0.50 km/s, 16 ps, 0.4%; branch 5 at q = (0, 4/15, 1/3), ×4, 42 cm⁻¹, 3.9 km/s, 0.21 ps, 0.4%. The modes nearest Γ also stand for the longer waves that the mesh misses, so their shares, and those of the lowest frequencies, depend on the mesh. The four-phonon rates are sampled at random, so the lifetime and share of a mode that is scattered mostly that way can be far off.", "It would be 25% higher without four-phonon scattering, the same with one isotope of each element, and the same by relaxation times. Tunnelling between modes gives 98% of it, or 3.6 W/(m K), which is left out of the shares of the heat above. In grains of 100 nm, whose walls scatter every phonon, it is 3.72 W/(m K), or 100% as much. That includes 3.6 W/(m K) of tunnelling, which was calculated again with the walls' scattering added to the modes' widths. Of the heat in those grains, tunnelling aside, half is carried below 53 cm⁻¹ and nine tenths below 181, and the lowest three branches carry 40%. With tunnelling, the conductivity within such a grain is 0.19 W/(m K) along a, 0.25 along b and 10.6 along c. Tunnelling isn't calculated again for the mean values without four-phonon scattering and with one isotope of each element, but is held at 3.6 W/(m K).", "By the fitted force constants, the lowest optical mode at Γ is 21 cm⁻¹, moving the atoms mostly along a, with 46% of its kinetic energy on N, 37% on Na and 17% on C; and the lowest mode of the waves that double the cell, at q = (0, 0, 1/2), is 9 cm⁻¹, moving the atoms mostly along b, with 49% of its kinetic energy on Ag, 21% on N, 17% on Na and 14% on C. Under 40 cm⁻¹ the fit can be off by tens of cm⁻¹, and can hide a weak instability. A mode can be low because its atoms are heavy, so these shares needn't show which atom is held most loosely.", "At 600 K its phonons are strongly damped. Heat then also shifts their frequencies, which is left out, and can change the value by a third or more. The widths and the four-phonon share may be too high, and the conductivity too low, since the crystal has stiff bonds, with phonons up to 2219 cm⁻¹, and where such bonds swing, as in a molecular ion, this method can overstate four-phonon scattering.", "In its harmonic spectrum, by frozen waves, a mode at Γ or on the zone's boundary is too soft, beside the calculation's noise, to be sure of its frequency or that it's real.", "The remaining notes are on the crystal's structure and ground state.", "The crystal's relaxation moved far from the starting structure."]}, "run_times": {"this_property": ["Drawing of randomly displaced supercells: 1 s on 4 vCPUs (Intel Xeon).", "r²SCAN single point, 120 runs: from 7 s (36 atoms, 4 k-points) to 46 s (60 atoms, 4 k-points) on 4 vCPUs, summing to 42 min.", "r²SCAN single point, 2 runs (60 atoms, 6 k-points): 7 to 11 s each on 16 vCPUs.", "r²SCAN DFPT permittivity and Born charges with their ground state (12 atoms, 80 k-points, further k-points of its own for the field's response): 15 s on 16 vCPUs (AMD EPYC).", "phono3py and FourPhonon, phonon Boltzmann transport with three-phonon scattering and randomly sampled four-phonon processes, after a fit of force constants to given forces (12 atoms, 810 three-phonon q-points): 8.4 min on 16 vCPUs (AMD EPYC).", "Together these used 5.2 vCPU-hours."]}}